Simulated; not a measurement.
{"formula": "Ag2GeS3", "space_group": "Cmc2_1", "property": "the gap and the moments in a hybrid functional", "method": {"name": "a hybrid functional, starting from the crystal as relaxed in r²SCAN", "program": "dft", "settings": {"hybrid": "r2SCAN0"}, "run_in": "r²SCAN0", "as_run": ["The DFT code calculated the crystal as relaxed in r²SCAN, with no atom moved, in r²SCAN0, which has 25% exact exchange at every range, with the rest of exchange and correlation from r²SCAN."], "in_general": "Bands and any moments are made self-consistent in the hybrid from the ground state's magnetic order, with atoms held and without spin–orbit coupling. The less a crystal screens, the more exact exchange it needs. In our tests against 125 nonmagnetic solids' measured gaps, HSE06 was mostly nearer where PBE0 gave under 5 eV, which averaged 0.5 too wide. PBE0 was nearer above. Beyond 6.5 eV both fell short. The DFT code gives the levels and the moments, and our own scripts find the band edges among them."}, "notes": ["The DFT code calculated the crystal as relaxed in r²SCAN, with no atom moved, in r²SCAN0, which has 25% exact exchange at every range, with the rest of exchange and correlation from r²SCAN."], "values": {"band_gap_by_r²SCAN0_in_eV": 2.55}, "structure": {"cell": {"a": 11.814, "b": 7.04, "c": 6.451}, "sites": [["Ag", "8b", 0.1549, 0.1475, 0], ["Ge", "4a", 0, 0.3407, 0.4713], ["S", "4a", 0, 0.3592, 0.8348], ["S", "8b", 0.1565, 0.1956, 0.3889]], "relaxed_in": "r²SCAN", "starting_structure": "a calculated one from the Materials Project"}, "notes_on_the_results": {"notes": ["Band gap (r²SCAN0): 2.55 eV, indirect, from a point near k = (1, 0.22, 0) to Γ. The least direct gap is 2.70 eV, at Γ. r²SCAN's own gap is 0.94 eV, and its least direct gap is 1.13 eV. Here k is in the reciprocal axes of the conventional cell."]}, "run_times": {"this_calculation": ["r²SCAN0 single point (12 atoms, 64 k-points): 40 s on 16 vCPUs (Intel Xeon).", "r²SCAN0 single point with band energies (12 atoms, 64 k-points, bands at 1 k-point): 58 s on 16 vCPUs (Intel Xeon).", "Together these used 26 vCPU-minutes."]}}